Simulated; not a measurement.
{"formula": "AgCuAl2Te4", "space_group": "I-42m", "property": "self-trapping of a carrier as a small polaron", "of": {"carrier": "hole"}, "method": {"name": "r²SCAN+rVV10 supercell at one k-point, searched from several distortions in PBEsol, with the carrier's self-interaction avoided by taking its energy from an orbital of the distorted, neutral cell and its forces from a run with a twentieth of it", "program": "VASP 6.6.1, with our DFT code for the permittivities", "known_error": "In 34 cases in oxides and halides, of which only three were free holes, it agreed with measurement on whether a carrier traps itself."}, "notes": ["A starting distortion around a single atom was calculated for Te and Cu, and for no other element.", "The values leave out spin–orbit coupling.", "The remaining notes are on the crystal's structure and ground state.", "r²SCAN+rVV10 puts Cu's and Ag's filled d levels too high, so such a compound's gap is typically 0.6 to 1.1 eV too narrow, and can close.", "With spin–orbit coupling a gap in r²SCAN+rVV10 is usually too narrow, so it needn't be nearer the real one than the gap without."], "values": {"trapping_energy_eV": 0.0}, "structure": {"cell": {"a": 6.072, "c": 12.382}, "sites": [["Ag", "2a", 0, 0, 0], ["Cu", "2b", 0, 0, 0.5], ["Al", "4d", 0, 0.5, 0.25], ["Te", "8i", 0.2368, 0.2368, 0.3747]], "relaxed_in": "r²SCAN+rVV10", "starting_structure": "a calculated one from the Alexandria database"}, "ground_state": {"method": "r²SCAN+rVV10", "program": "our DFT code", "energy_above_hull_meV_per_atom": 22, "magnetic_order": "none"}, "notes_on_the_results": {"notes": ["The supercell has 48 atoms, and its images lie 11.4 Å apart. In that cell, at one mean-value k-point, away from Γ, VASP relaxed four starting distortions with PBEsol, in which none bound the hole, and then the likeliest of them with r²SCAN+rVV10. In r²SCAN+rVV10, at that k-point, the undistorted cell's highest filled orbital is 52% on Te, 34% on Cu and 13% on Ag, counting only what lies within spheres about the atoms.", "No self-trapped hole was found. From the likeliest starting structure it spread too far to count as localised in both functionals, even when the forces that it exerts on the atoms were artificially increased. So the trapping energy is given as 0. A large polaron, wider than the cell, isn't ruled out."]}, "run_times": {"this_property": ["Our DFT code, r²SCAN single point, 2 runs (8 atoms): 7 s (36 k-points) and 14 s (200 k-points) on 4 vCPUs (AMD EPYC).", "Our DFT code, r²SCAN single point with band energies, 2 runs (8 atoms, 36 k-points): 10 s (bands at 14 k-points) and 15 s (bands at 49 k-points) on 4 vCPUs (AMD EPYC).", "Our DFT code, r²SCAN DFPT Γ-point phonons, permittivity and Born charges with their ground state (8 atoms, 5×5×5 k-mesh, 9×9×9 k-mesh for the density and further k-points of its own for the field's response): 2.0 min on 16 vCPUs (AMD EPYC)."]}}